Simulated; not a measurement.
{"formula": "Zr3Te4", "space_group": "P6_3/m", "property": "band gap", "method": {"name": "HSE06, without phonons or spin–orbit coupling, but for the values that name the coupling", "program": "dft", "known_error": "In our tests HSE06 closed several narrow gaps, of up to 0.3 eV, and an optical one of 0.75 eV. A zero can also be false where the real crystal has a lower symmetry."}, "notes": ["The calculation keeps the crystal's symmetry, so it could miss a gap that needs orbitals or charges to order, or atoms to pair."], "structure": {"cell": {"a": 11.056, "c": 3.973}, "sites": [["Zr", "6h", 0.4906, 0.1267, 0.25], ["Te", "2c", "1/3", "2/3", 0.25], ["Te", "6h", 0.3442, 0.2913, 0.25]], "relaxed_in": "r²SCAN+rVV10", "starting_structure": "a guess, made by putting other elements into another crystal's structure, and relaxing or resizing it with learned potentials"}, "values": {"band_gap_eV": 0.0, "band_gap_with_spin_orbit_eV": 0.0}, "ground_state": {"method": "r²SCAN+rVV10", "program": "dft", "energy_above_hull_meV_per_atom": 1, "band_gap_eV": 0.0, "band_gap_with_spin_orbit_eV": 0.0, "magnetic_order": "none"}, "notes_on_the_results": {"notes": ["The valence and conduction bands overlap, by at least 0.62 eV.", "When HSE06 is made self-consistent with spin–orbit coupling, any gap is still under 0.05 eV."]}, "run_times": {"this_property": ["HSE06 single point with band energies (14 atoms, 63 k-points, bands at 4 k-points): 5.4 min on 16 vCPUs (AMD EPYC).", "HSE06+SOC single point with band energies (14 atoms, 63 k-points, bands at 2 k-points): 42 min on 16 vCPUs (AMD EPYC).", "Together these used 13 vCPU-hours."]}}